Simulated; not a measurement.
{"formula": "YTi(PO4)2", "space_group": "C2", "property": "magnetic ground state among collinear orders", "method": {"name": "r²SCAN+U (U = 1.4 eV on Ti)", "program": "dft", "known_error": "On oxides and halides with a U in our tests, it told rightly whether a magnet has a net moment or is an antiferromagnet in 158 of 184, missed measured ordered moments by 0.3 μB on average, and gave an order to 10 of 11 that really have none. Its competing phases and elements may have used one too. Put on one zero, their energies agreed within 0.13 meV per atom in nine of ten, but about one magnetic run in fifty ended in another state."}, "notes": ["The moments are spins alone, and a site's is that within a sphere whose radius is about 0.4 of its atom's shortest bond.", "A U can give moments to a compound with one d electron that really has none, as it does the metal SrVO₃, and VO₂, whose ions really pair."], "caution": "Some of these results are doubtful; see the notes after them.", "structure": {"cell": {"a": 7.818, "b": 5.245, "c": 7.04, "beta": 92.36}, "sites": [["Y", "2a", 0, 0, 0], ["Ti", "2b", 0, 0.9534, 0.5], ["P", "4c", 0.1362, 0.4493, 0.2628], ["O", "4c", 0.0068, 0.2262, 0.2809], ["O", "4c", 0.0451, 0.7112, 0.2566], ["O", "4c", 0.2206, 0.3978, 0.0741], ["O", "4c", 0.2424, 0.9406, 0.5633]], "relaxed_in": "r²SCAN+U (U = 1.4 eV on Ti)", "starting_structure": "a calculated one from the Alexandria database"}, "values": {"magnetic_order": "ferromagnetic", "kind_of_order_is_decided_in_this_method": false, "net_moment_μB_per_formula_unit": 1.0, "magnetisation_T": 0.081, "site_moments_μB": {"Ti": 0.7}, "list_of_orders": [{"order": "spins opposed in half of the Ti–Ti pairs at 4.71 Å and all at 7.04 Å", "energy_meV_per_magnetic_atom": -0.2}, {"order": "spins opposed in half of the Ti–Ti pairs at 4.71 Å and none at 7.04 Å", "energy_meV_per_magnetic_atom": -0.2}, {"order": "spins opposed in none of the Ti–Ti pairs at 4.71 Å and all at 7.04 Å", "energy_meV_per_magnetic_atom": -0.1}, {"order": "parallel spins", "energy_meV_per_magnetic_atom": 0}, {"order": "spins opposed in all of the Ti–Ti pairs at 4.71 Å and all at 7.04 Å", "energy_meV_per_magnetic_atom": 0.2}]}, "ground_state": {"method": "r²SCAN+U", "program": "dft", "energy_above_hull_meV_per_atom": 44}, "notes_on_the_results": {"notes": ["By their coarse meshes of k-points, the list's energies can be several meV off.", "The lowest orders that were compared lie within 1 meV per magnetic atom of each other, so in this method the crystal would order only below about 10 K, if at all, unless other pairs of spins couple more strongly.", "The crystal's relaxation moved far from the starting structure.", "The magnetic order is undecided, since the lowest states are too close to rank with confidence. One of them has opposed spins and no net moment, and the values are for another.", "No state is clearly lower than this one, of those found from seven collinear starts. The list's distances and energies, per Ti, are from rougher runs with fewer k-points, on the structure relaxed from parallel spins. With the full k-points, and relaxed only where that promised a gain, the best other state lies 0.2 meV per Ti lower. That is so slight that parallel spins are shown by convention. The gap depends on the order: in r²SCAN+U and on the same k-points, another state, with opposed spins and no net moment, has a gap that is 0.15 eV wider. The list leaves out further states, from +0.3 up.", "The electrons with a U may settle in several states, and this is the lowest that a search found in this cell."]}}